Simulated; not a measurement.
{"formula": "SrZnO2", "space_group": "Pna2_1", "property": "electronic permittivity and Born charges", "method": {"name": "HSE06 perturbation theory, with the ions held, on the structure from r²SCAN", "program": "dft", "known_error": "In our tests of HSE06 on 19 crystals without moments, the electronic permittivity was typically 2% from the measured one, and at worst 35% too low."}, "notes": ["The indices and the reflectance, at normal incidence, hold well below the gap and above the vibrations, and the polarisability is by Clausius and Mossotti's relation. A single permittivity is a mean over directions, and the single index and the reflectance follow from the mean electronic permittivity. The principal indices are listed lowest first, and the birefringence is their spread.", "Tensors have x along a and y in the plane of a and b, and a Born tensor is that of the atom at its site's listed position, with a row for each direction of the field. An element's sites are numbered in the structure's order.", "The structure's stability wasn't tested in HSE06.", "The remaining notes are on the crystal's structure and ground state.", "The gap of an oxide of Zn, Cd, In or tetravalent Sn in r²SCAN is often half the real one."], "values": {"electronic_permittivity": 3.33, "refractive_index": 1.83, "principal_refractive_indices": [1.809, 1.812, 1.853], "birefringence": 0.044, "reflectance_below_the_gap": 0.085, "electronic_polarisability_Å3_per_formula_unit": 6.55, "electronic_permittivity_tensor": [[3.43, 0, 0], [0, 3.28, 0], [0, 0, 3.27]], "born_charges_e": [{"site": "Sr", "mean": 2.36, "tensor": [[2.36, 0, -0.04], [-0.08, 2.33, -0.1], [-0.07, -0.12, 2.38]]}, {"site": "Zn", "mean": 1.93, "tensor": [[2.06, -0.14, -0.04], [0.02, 1.89, 0], [-0.05, 0.13, 1.86]]}, {"site": "O1", "mean": -2.13, "tensor": [[-1.99, -0.02, 0.02], [-0.07, -2.17, 0.14], [0.06, 0.18, -2.23]]}, {"site": "O2", "mean": -2.16, "tensor": [[-2.42, 0.04, 0.01], [0.18, -2.05, -0.07], [0.01, -0.14, -2.0]]}]}, "structure": {"cell": {"a": 6.274, "b": 7.218, "c": 5.542}, "sites": [["Sr", "4a", 0.1265, 0.1138, 0], ["Zn", "4a", 0.0728, 0.6309, 0.013], ["O", "4a", 0.0185, 0.5996, 0.3608], ["O", "4a", 0.1132, 0.1506, 0.4434]], "relaxed_in": "r²SCAN", "starting_structure": "a calculated one from the Alexandria database"}, "ground_state": {"method": "r²SCAN", "program": "dft", "energy_above_hull_meV_per_atom": 87, "magnetic_order": "none"}, "notes_on_the_results": {"notes": ["The remaining notes are on the crystal's structure and ground state.", "The crystal lies 87 meV per atom above another structure of this formula, a measured one (COD 1540012) in space group Pnma."]}, "run_times": {"this_property": ["HSE06 single point (16 atoms, 24 k-points): 22 s on 16 vCPUs (AMD EPYC).", "HSE06 DFPT permittivity and Born charges with their ground state (16 atoms, 24 k-points, further k-points of its own for the field's response): 93 s on 16 vCPUs (AMD EPYC).", "Together these used 31 vCPU-minutes."]}}